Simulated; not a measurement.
{"material": "amorphous Hf₄₁Ti₃₅Y₂₄ oxide", "family": "amorphous high-κ oxides", "design": {"base": "Hf", "second": "Ti", "second_percent": 35, "third": "Y", "third_percent": 24, "fourth": null, "fourth_percent": 0, "nitrogen": 0}, "nominal_atomic_percent": {"Hf": 14.24, "O": 65.28, "Ti": 12.15, "Y": 8.33}, "method": "One cell of this glass, which learned potentials quenched from the melt and DFT then relaxed. One cell's values scatter about the glass's. Springs kept the hot anions from pairing. So fast a quench leaves more disorder than a real glass has, and the composition may really crystallise or unmix. VASP then calculated the cells in r²SCAN+rVV10 at one k-point, without spin. A cell counts as relaxed if no force is over 0.15 eV/Å. A learned potential proposes how the ions follow a strain or a field, and directions in which it slides are pinned. That can leave one cell's modulus a fifth too high. The moduli are Voigt's averages, an upper bound. Neighbours are counted within 1.32 times the cation's usual distance to its three nearest anions, and their means are over the cations. The mean bond length averages each kind of bond's median. The formation energy is from the elements' crystals and molecules, whose runs had their own cutoff and k-meshes, with no correction. The electrons' responses are plain r²SCAN's. The spectrum is of independent electrons on a finer mesh, with the empty bands raised by HSE06's shift. Tauc's line is fitted where α is 30,000 to 200,000 per cm, and no gap is given where it ends well below the cells' lowest transitions. The index is at 633 nm, from ε∞ in a finite field, with that spectrum's dispersion.", "check_against_measurements": {"summary": "Against measurements on dense films and bulk glasses of oxides and oxynitrides, this method's mean error, and its root-mean-square error in a change, were: density 1% low and 5% (45 cases); Young's modulus 18% low and 21% (29 cases); index 1% high and 3% (34 cases); dielectric constant κ 3% low and 37% (76 cases); Tauc gap 13% low and 23% (31 cases, and 1 with no value). Over amorphous materials of all sorts, they were 1% high and 2% for 50 bond lengths, and 1% high and 13% for 53 coordination numbers. No formation energy or thermal conductivity was compared.", "properties": {"density": {"bar": "met", "least_change_taken_as_resolved": "12%"}, "Young's modulus": {"bar": "missed, with an error in a change of 21% (23% among films), against a bar of 11% and 64% for predicting no change", "least_change_taken_as_resolved": "26%"}, "refractive index": {"bar": "missed, with an error in a change of 4.1% among films, against a bar of 3.5% and 19% for predicting no change", "least_change_taken_as_resolved": "7%"}, "dielectric constant κ": {"bar": "missed, with an error in a change of 37% (45% among films), against a bar of 15% and 90% for predicting no change", "least_change_taken_as_resolved": "57%"}, "Tauc gap": {"bar": "missed, with an error in a change of 23%, against a bar of 9% and 39% for predicting no change", "least_change_taken_as_resolved": "26%"}, "mean bond length": {"bar": "missed, with an error in a change of 2.7% among films, against a bar of 2% and 22% for predicting no change", "least_change_taken_as_resolved": "4%"}, "mean coordination number": {"bar": "missed, with an error in a change of 13% (15% among films), against a bar of 10% and 69% for predicting no change", "least_change_taken_as_resolved": "17%"}}}, "atoms_in_the_cell": {"Hf": 14, "O": 64, "Ti": 12, "Y": 8}, "density_g_per_cm3": 6.467, "youngs_modulus_gpa": 106.293, "mean_coordination": 6.029, "mean_bond_length_angstrom": 2.101, "formation_energy_ev_per_atom": -3.62, "bulk_modulus_gpa": 120.999, "shear_modulus_gpa": 39.263, "failures": [], "structure_from_the_learned_potential": {"cubic_cell_side_angstrom": 10.749, "positions_angstrom": {"Hf": [[10.503, 4.176, 0.624], [8.386, 3.492, 8.933], [8.47, 9.31, 1.731], [8.004, 5.786, 6.523], [7.97, 3.425, 3.905], [3.015, 3.565, 4.415], [2.716, 5.281, 7.01], [1.297, 0.314, 5.874], [9.452, 9.131, 4.787], [9.169, 0.281, 7.64], [6.612, 0.328, 4.735], [5.04, 8.314, 6.716], [1.212, 1.987, 8.786], [6.959, 6.515, 3.717]], "O": [[5.151, 0.062, 3.076], [8.067, 1.811, 7.978], [0.688, 8.642, 8.776], [8.801, 9.581, 8.981], [3.639, 8.374, 2.897], [1.241, 6.471, 7.689], [10.588, 9.699, 6.584], [8.345, 7.337, 4.97], [6.143, 9.45, 8.302], [7.491, 4.909, 2.495], [4.194, 4.236, 5.968], [7.85, 9.844, 3.582], [3.137, 3.992, 0.555], [1.395, 7.02, 2.403], [3.499, 6.985, 5.886], [9.103, 7.309, 7.594], [4.29, 1.901, 5.019], [1.728, 3.559, 7.636], [8.747, 5.011, 10.394], [10.72, 1.528, 7.021], [3.645, 8.724, 8.161], [6.938, 7.528, 10.229], [5.345, 10.155, 5.915], [9.279, 4.551, 7.432], [3.456, 2.575, 2.74], [9.56, 2.346, 4.429], [9.449, 8.26, 0.238], [8.194, 10.406, 5.955], [6.568, 7.095, 7.338], [3.704, 5.501, 8.696], [1.115, 8.918, 0.535], [7.362, 7.543, 1.937], [1.492, 4.765, 5.253], [9.279, 4.859, 4.868], [2.355, 0.595, 7.534], [0.224, 7.643, 5.323], [6.706, 4.306, 7.767], [3.365, 6.693, 0.54], [6.78, 4.911, 5.067], [9.306, 2.998, 1.845], [5.233, 6.358, 2.731], [6.877, 2.278, 5.403], [1.586, 2.052, 4.707], [6.024, 5.285, 0.226], [2.851, 1.543, 9.87], [9.548, 0.317, 1.4], [7.16, 1.833, 2.795], [0.907, 5.901, 0.049], [7.46, 2.584, 10.567], [2.692, 10.239, 4.668], [0.98, 2.382, 0.746], [10.348, 3.19, 9.531], [4.849, 1.836, 0.485], [4.535, 9.794, 0.176], [1.008, 4.353, 2.342], [7.088, 10.634, 0.871], [10.658, 0.484, 9.352], [0.123, 10.51, 4.106], [9.723, 5.916, 1.805], [5.644, 7.691, 4.78], [2.358, 0.52, 2.133], [10.037, 8.447, 2.803], [3.18, 5.343, 3.363], [5.01, 2.289, 7.965]], "Ti": [[2.763, 2.125, 0.944], [7.594, 5.831, 0.796], [0.04, 7.219, 1.088], [4.048, 7.052, 3.99], [5.68, 3.196, 6.588], [5.329, 0.29, 1.182], [0.052, 7.775, 7.192], [8.088, 1.657, 1.211], [10.574, 9.564, 10.045], [7.421, 8.26, 8.692], [2.481, 5.43, 1.612], [3.592, 0.828, 3.742]], "Y": [[2.435, 7.366, 9.425], [4.235, 0.12, 8.644], [4.824, 3.892, 9.823], [0.111, 5.967, 3.872], [5.15, 7.707, 0.992], [1.616, 9.254, 2.782], [10.638, 3.475, 6.057], [0.143, 1.651, 2.831]]}}, "structure_relaxed_by_dft": {"cubic_cell_side_angstrom": 10.728, "positions_angstrom": {"Hf": [[10.483, 4.175, 0.613], [8.374, 3.485, 8.907], [8.453, 9.304, 1.73], [7.994, 5.764, 6.508], [7.951, 3.423, 3.888], [3.013, 3.556, 4.405], [2.72, 5.261, 7.008], [1.28, 0.311, 5.863], [9.422, 9.117, 4.78], [9.144, 0.276, 7.626], [6.592, 0.334, 4.726], [5.032, 8.295, 6.699], [1.207, 1.977, 8.771], [6.939, 6.51, 3.709]], "O": [[5.138, 0.052, 3.073], [8.025, 1.785, 8.0], [0.685, 8.622, 8.76], [8.79, 9.548, 8.965], [3.62, 8.366, 2.883], [1.247, 6.458, 7.671], [10.554, 9.677, 6.574], [8.335, 7.321, 4.955], [6.138, 9.427, 8.273], [7.468, 4.903, 2.482], [4.195, 4.224, 5.958], [7.815, 9.821, 3.573], [3.132, 3.976, 0.559], [1.389, 6.999, 2.399], [3.502, 6.962, 5.879], [9.088, 7.28, 7.575], [4.306, 1.888, 5.001], [1.728, 3.548, 7.621], [8.732, 4.993, 10.364], [10.688, 1.525, 7.009], [3.635, 8.694, 8.146], [6.926, 7.524, 10.207], [5.326, 10.146, 5.91], [9.278, 4.539, 7.415], [3.453, 2.561, 2.735], [9.543, 2.34, 4.41], [9.426, 8.24, 0.242], [8.17, 10.396, 5.941], [6.557, 7.076, 7.315], [3.701, 5.486, 8.698], [1.114, 8.895, 0.534], [7.348, 7.54, 1.939], [1.503, 4.768, 5.239], [9.252, 4.844, 4.861], [2.342, 0.584, 7.521], [0.225, 7.641, 5.308], [6.708, 4.305, 7.744], [3.363, 6.674, 0.551], [6.763, 4.908, 5.042], [9.282, 3.008, 1.844], [5.214, 6.358, 2.72], [6.878, 2.281, 5.393], [1.588, 2.049, 4.716], [6.008, 5.293, 0.238], [2.848, 1.519, 9.848], [9.537, 0.327, 1.394], [7.137, 1.824, 2.781], [0.908, 5.882, 0.055], [7.42, 2.6, 10.55], [2.68, 10.204, 4.667], [0.984, 2.396, 0.722], [10.318, 3.17, 9.509], [4.837, 1.838, 0.489], [4.527, 9.779, 0.186], [0.997, 4.328, 2.354], [7.084, 10.612, 0.85], [10.625, 0.477, 9.325], [0.112, 10.498, 4.098], [9.699, 5.899, 1.787], [5.629, 7.694, 4.765], [2.325, 0.532, 2.139], [10.015, 8.429, 2.796], [3.185, 5.32, 3.345], [4.998, 2.293, 7.959]], "Ti": [[2.766, 2.105, 0.937], [7.589, 5.828, 0.793], [0.039, 7.211, 1.087], [4.032, 7.045, 3.98], [5.676, 3.188, 6.574], [5.333, 0.293, 1.186], [0.059, 7.757, 7.179], [8.075, 1.672, 1.204], [10.543, 9.545, 10.025], [7.409, 8.235, 8.661], [2.478, 5.412, 1.609], [3.58, 0.811, 3.744]], "Y": [[2.43, 7.351, 9.417], [4.232, 0.118, 8.618], [4.842, 3.87, 9.819], [0.094, 5.962, 3.864], [5.147, 7.697, 0.984], [1.594, 9.237, 2.783], [10.631, 3.466, 6.034], [0.157, 1.661, 2.815]]}}, "run_times": ["melt and quench on the learned potential PET-MAD-S 1.6 (with VASP's single points, to correct its pressure), 6 runs (98 atoms): 5,180 to 10,062 s each on 4 vCPUs (AMD EPYC, Intel Xeon).", "r²SCAN+rVV10 relaxation in VASP, 6 runs (98 atoms): 507 to 2,456 s each on 16 vCPUs (AMD EPYC).", "r²SCAN response to a field in VASP, 4 runs (98 atoms): 1,861 to 2,604 s each on 16 vCPUs (AMD EPYC).", "r²SCAN+rVV10 force constants in VASP, 4 runs (98 atoms): 598 to 1,762 s each on 16 vCPUs (Intel Xeon).", "r²SCAN+rVV10 elastic constants in VASP, 6 runs (98 atoms): 936 to 4,528 s each on 16 vCPUs (AMD EPYC, Intel Xeon).", "HSE06 levels in VASP, 4 runs (98 atoms): 244 to 344 s each on 16 vCPUs (AMD EPYC, Intel Xeon).", "r²SCAN optical spectrum in VASP, 4 runs (98 atoms): 552 to 1,391 s each on 16 vCPUs (AMD EPYC, Intel Xeon)."]}